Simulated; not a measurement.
{"formula": "Ba6As2NS", "space_group": "P2_1/c", "property": "relaxed structure and formation energy", "method": {"name": "r²SCAN+rVV10", "program": "dft"}, "notes": ["A learned potential took the relaxation's first steps, and DFT finished it. No distortion of lower symmetry was looked for, except any that an order of spins or orbitals brings, so the crystal may be unstable against one.", "The hull is built from a list of measured and predicted phases of these elements, in the same method. Most of those were relaxed by a learned potential and then loosely by DFT, which in a few left the potential's cell as it was.", "The states at the Fermi level are averaged over about 0.1 eV.", "A label such as Ba1 counts that element's sites, in the structure's order.", "Our list of phases has no other structure of this formula, so none was compared."], "caution": "Some of these results are doubtful; see the notes after them.", "structure": {"cell": {"a": 7.417, "b": 8.446, "c": 13.2, "beta": 124.26}, "sites": [["Ba", "4e", 0.1041, 0.2067, 0.4391], ["Ba", "4e", 0.2408, 0.6747, 0.4394], ["Ba", "4e", 0.3557, 0.0427, 0.233], ["As", "4e", 0.204, 0.0952, 0.7485], ["N", "2a", 0, 0, 0], ["S", "2d", 0.5, 0, 0.5]], "relaxed_in": "r²SCAN+rVV10", "before_relaxation": {"source": "a calculated one from the Alexandria database", "space_group": "P2_1/c", "cell": {"a": 7.557, "b": 8.503, "c": 13.422, "beta": 123.96}, "sites": [["Ba", "4e", 0.1067, 0.2068, 0.4377], ["Ba", "4e", 0.2356, 0.6757, 0.4361], ["Ba", "4e", 0.3593, 0.0432, 0.2342], ["As", "4e", 0.2042, 0.0943, 0.7471], ["N", "2a", 0, 0, 0], ["S", "2d", 0.5, 0, 0.5]]}}, "values": {"formation_energy_eV_per_atom": -1.309, "energy_above_hull_meV_per_atom": 66, "cohesive_energy_eV_per_atom": 4.04, "band_gap_eV": 0.0, "states_at_fermi_level_per_eV_per_atom": 0.29, "unenhanced_sommerfeld_coefficient_mJ_per_K2_per_mol_of_atoms": 0.67, "density_g_per_cm3": 4.96, "volume_Å3_per_atom": 34.18, "magnetic_order": "ferromagnetic", "kind_of_order_is_decided_in_this_method": false, "net_moment_μB_per_formula_unit": 0.98, "dimensions_of_bonding": 3, "is_polar": false, "nearest_neighbours_Å": {"Ba–N": 2.72, "Ba–S": 3.07, "Ba–As": 3.29}, "neighbours": {"Ba1": "1 N at 2.84 Å, 1 S at 3.11 Å, 3 As (1 at 3.39, 1 at 3.43 and 1 at 3.84 Å) and 2 Ba at 3.84 and 3.86 Å", "Ba2": "1 N at 2.76 Å, 1 S at 3.19 Å, 3 As (1 at 3.29, 1 at 3.41 and 1 at 3.91 Å) and 3 Ba (1 at 3.83, 1 at 3.84 and 1 at 3.92 Å)", "Ba3": "1 N at 2.72 Å, 1 S at 3.07 Å and 2 As at 3.31 and 3.34 Å [BaNSAs₂, with angles of 87 to 140°]", "As": "8 Ba at 3.29 to 3.91 Å", "N": "6 Ba (2 at 2.72, 2 at 2.76 and 2 at 2.84 Å)", "S": "6 Ba (2 at 3.07, 2 at 3.11 and 2 at 3.19 Å)"}, "lowest_mixture_of_other_formulas": [{"formula": "Ba4As2S", "space_group": "I-42d", "share_of_atoms": 0.7, "formation_energy_eV_per_atom": -1.691, "structure_is_by_analogy": true}, {"formula": "Ba2N", "space_group": "R-3m", "share_of_atoms": 0.3, "formation_energy_eV_per_atom": -0.637, "structure_is_from": "the Materials Project"}], "energy_above_that_mixture_meV_per_atom": 66}, "notes_on_the_results": {"notes": ["Through their 3 As, 1 N and 1 S, Ba1 and Ba2 each share edges with 9 Ba, and corners with 13 Ba (Ba–N/As/S–Ba 91 to 180°). Through its 2 As, 1 N and 1 S, Ba3 shares edges with 6 Ba, and corners with 12 Ba (Ba–N/S/As–Ba 89 to 180°).", "The formation energy is relative to bcc Ba, grey As, N₂ molecules and orthorhombic S₈.", "The magnetic order is undecided, since a rougher run with opposed spins, which are slight within the atomic spheres, ended near or below parallel spins and wasn't followed up. DFT often gives a metal weak moments that the real one lacks, so this one's may not be real.", "It has no gap, as the valence and conduction bands overlap, by at least 0.24 eV."], "on_the_method": {"known_error": "On compounds with a large volume per atom in our tests, it missed measured formation enthalpies by 0.06 eV per atom and volumes by 1.7% on average. Its competing phases and elements may have used any of our builds. Put on one zero, their energies agreed within 0.13 meV per atom in nine of ten, but about one magnetic run in fifty ended in another state."}}, "run_times": {"relaxation_and_ground_state": ["The learned potential PET-MAD, first guess at the structure, which DFT may not use (20 atoms): 11 s on 4 vCPUs (AMD EPYC).", "r²SCAN+rVV10 single point, 14 runs: from 14 s (20 atoms, 72 k-points, light settings) to 2.7 min (20 atoms, 72 k-points, spin-polarised, light settings) on 16 vCPUs (Intel Xeon), summing to 13 min.", "r²SCAN+rVV10 relaxation, 2 runs (20 atoms, 60 k-points): 40 s (4 steps) and 2.1 min (spin-polarised, 6 steps) on 16 vCPUs (Intel Xeon).", "r²SCAN+rVV10 single point with band energies, 4 runs (20 atoms, 140 k-points, spin-polarised): from 59 s (bands at 24 k-points) to 2.3 min (bands at 119 k-points) on 16 vCPUs (Intel Xeon), summing to 5.9 min.", "Together these used 5.9 vCPU-hours."]}}